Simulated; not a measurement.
{"formula": "ScVSbO6", "space_group": "C2/c", "property": "relaxed structure and formation energy", "method": {"name": "r²SCAN+U (U = 1 eV on V)", "program": "dft", "known_error": "On oxides and halides with a U in our tests, it missed measured formation enthalpies by 0.03 eV per atom and volumes by 1% on average. Its competing phases and elements may have used any of our builds. Put on one zero, their energies agreed within 0.13 meV per atom in nine of ten, but about one magnetic run in fifty ended in another state."}, "notes": ["A learned potential took the relaxation's first steps, and DFT finished it. No distortion of lower symmetry was looked for, except any that an order of spins or orbitals brings, so the crystal may be unstable against one.", "The values with spin–orbit coupling rest on a further run, with no atom moved and the spins started along c. All the others leave it out.", "The hull is built from a list of measured and predicted phases of these elements, in the same method. Most of those were relaxed by a learned potential and then loosely by DFT, which in a few left the potential's cell as it was.", "The energies of the metals with a U, and of O₂, F₂ and Cl₂, each have a shift that is fitted to measured formation enthalpies.", "A label such as O1 counts that element's sites, in the structure's order.", "Our list of phases has no other structure of this formula, so none was compared.", "In our tests on six oxides and oxyhalides of Ti or V with one d electron, the gap in r²SCAN with a U was 0.1 to 0.7 eV too narrow in three, but about 0.8 too wide in the three whose measured gaps are only 0.1 to 0.2 eV.", "r²SCAN+U can choose the wrong magnetic order, or give one to a crystal that really has none.", "A U can give moments to a compound with one d electron that really has none, as it does the metal SrVO₃, and VO₂, whose ions really pair.", "With a U, an order of the d orbitals can distort a crystal far more than it really does."], "caution": "Some of these results are doubtful; see the notes after them.", "structure": {"cell": {"a": 5.007, "b": 8.902, "c": 9.111, "beta": 90.72}, "sites": [["Sc", "4a", 0, 0, 0], ["V", "4e", 0, 0.3375, 0.25], ["Sb", "4e", 0, 0.664, 0.25], ["O", "8f", 0.1491, 0.4955, 0.1336], ["O", "8f", 0.1692, 0.1719, 0.1328], ["O", "8f", 0.184, 0.1754, 0.6352]], "relaxed_in": "r²SCAN+U (U = 1 eV on V)", "before_relaxation": {"source": "a calculated one from the Alexandria database", "space_group": "P-31c", "cell": {"a": 5.137, "c": 9.199}, "sites": [["Sc", "2b", 0, 0, 0], ["V", "2c", "1/3", "2/3", 0.25], ["Sb", "2d", "2/3", "1/3", 0.25], ["O", "12i", 0.0072, 0.3507, 0.1337]]}}, "values": {"formation_energy_eV_per_atom": -2.533, "energy_above_hull_meV_per_atom": 71, "band_gap_eV": 1.12, "gap_is_direct": false, "least_direct_gap_eV": 1.17, "density_g_per_cm3": 5.13, "volume_Å3_per_atom": 11.28, "magnetic_order": "ferromagnetic", "kind_of_order_is_decided_in_this_method": false, "net_moment_μB_per_formula_unit": 1.0, "formation_energy_with_spin_orbit_eV_per_atom": -2.529, "band_gap_with_spin_orbit_eV": 1.12, "dimensions_of_bonding": 3, "is_polar": false, "nearest_neighbours_Å": {"V–O": 1.89, "Sb–O": 1.96, "Sc–O": 2.12}, "neighbours": {"Sc": "6 O (2 at 2.12, 2 at 2.15 and 2 at 2.19 Å) [ScO₆ octahedron]", "V": "6 O (2 at 1.89, 2 at 1.92 and 2 at 2.01 Å) [VO₆ octahedron, angles 84 to 94°]", "Sb": "6 O (2 at 1.96, 2 at 1.99 and 2 at 2.00 Å) [SbO₆ octahedron, angles 82 to 95°]", "O1": "1 V at 1.92 Å, 1 Sb at 1.99 Å and 1 Sc at 2.15 Å", "O2": "1 Sb at 1.96 Å, 1 V at 2.01 Å and 1 Sc at 2.12 Å", "O3": "1 V at 1.89 Å, 1 Sb at 2.00 Å and 1 Sc at 2.19 Å"}, "shortest_distances_of_other_pairs_Å": {"V–Sb": 2.91, "Sc–V": 3.66, "Sc–Sb": 3.67}, "lowest_mixture_of_other_formulas": [{"formula": "ScSbO4", "space_group": "P2_1/c", "share_of_atoms": 0.333, "formation_energy_eV_per_atom": -2.654, "structure_is_from": "OQMD"}, {"formula": "VSbO4", "space_group": "I4_1md", "share_of_atoms": 0.333, "formation_energy_eV_per_atom": -2.094, "structure_is_from": "the Materials Project"}, {"formula": "ScVO4", "space_group": "I4_1/amd", "share_of_atoms": 0.333, "formation_energy_eV_per_atom": -3.066, "structure_is_from": "the Materials Project"}], "energy_above_that_mixture_meV_per_atom": 71}, "notes_on_the_results": {"notes": ["The crystal's relaxation began in space group P-31c with 18 atoms in the primitive cell, and didn't keep that symmetry.", "Through its 6 O, Sc shares corners with 6 V and 6 Sb. Through its 6 O, V shares edges with 3 Sb, and corners with 6 Sc. Through its 6 O, Sb shares edges with 3 V, and corners with 6 Sc.", "The formation energy is relative to hcp Sc (ferromagnetic in r²SCAN, unlike the real metal; the moments lower that metal by about 40 meV per Sc atom), V's fitted energy, rhombohedral Sb and O₂'s fitted energy.", "The magnetic order is undecided, since the lowest states are too close to rank with confidence.", "The gap depends on the order: in r²SCAN+U and on the same k-points, another state, with opposed spins and no net moment, has a gap that is 0.16 eV wider.", "Occupations of the d shells' natural orbitals, out of 1 for each spin, with U = 1 eV on V: V, majority 0.98, 0.36, 0.30, 0.21 × 2 and minority 0.32, 0.29, 0.16 × 2, 0.11.", "The electrons with a U may settle in several states, and this is the lowest that a search found in this cell. The orbitals with a U have less symmetry than the starting structure, and the atoms were free to follow.", "The band gap is indirect, from a point near k = (0.55, 0, −0.32) to Γ. Both edges of the gap belong to the majority spin. The least direct gap within one spin lies at a point near k = (0.53, 0, −0.22). Here k is in the reciprocal axes of the conventional cell."]}, "run_times": {"relaxation_and_ground_state": ["The learned potential PET-OMat, first guess at the structure, which DFT may not use (18 atoms): 13 s on 4 vCPUs (AMD EPYC).", "r²SCAN+U single point (18 atoms, 48 k-points, spin-polarised): 22 s on 4 vCPUs (AMD EPYC).", "r²SCAN+U search for the lowest filling of the orbitals, 3 runs (18 atoms, 18 k-points, spin-polarised, light settings): 18 s to 4.2 min each on 4 vCPUs (AMD EPYC), summing to 6.2 min.", "r²SCAN+U single point, 13 runs (18 atoms): from 9 s (48 k-points, light settings) to 41 s (48 k-points, spin-polarised) on 4 vCPUs (AMD EPYC), summing to 4.6 min.", "r²SCAN+U single point, 12 runs (spin-polarised): from 9 s (18 atoms, 80 k-points, light settings) to 1.9 min (72 atoms, 60 k-points) on 16 vCPUs (AMD EPYC), summing to 5.1 min.", "r²SCAN+U relaxation, 6 runs (18 atoms, spin-polarised): from 17 s (180 k-points, 2 steps) to 30 s (240 k-points, 2 steps) on 16 vCPUs (AMD EPYC), summing to 2.6 min.", "r²SCAN+U single point with band energies, 3 runs (18 atoms, 240 k-points, spin-polarised): from 20 s (bands at 10 k-points) to 23 s (bands at 78 k-points) on 16 vCPUs (AMD EPYC), summing to 64 s.", "r²SCAN+U single point with band energies (18 atoms, 32 k-points, bands at 17 k-points, spin-polarised): 24 s on 4 vCPUs (AMD EPYC).", "r²SCAN+U+SOC single point with band energies (18 atoms, 32 k-points, bands at 17 k-points): 22 s on 16 vCPUs (AMD EPYC).", "Together these used 3.2 vCPU-hours."]}}